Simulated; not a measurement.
{"material": "Fm-3m Cu(110) on I4/mmm TiGa₃(112)", "family": "joints between two conductors", "design": {"substrate": "TiGa3", "film": "Cu", "fit": 1}, "method": "One abrupt interface between two stoichiometric slabs in vacuum, at 0 K, with the film strained to the substrate. Each crystal was relaxed beforehand in r²SCAN+rVV10 in VASP. The learned potential PET-MAD ranked its faces and endings, and with D3 chose the arrangement, and but for a ferromagnet set the film's thinning and inner displacements and each slab's far face, which DFT holds as they are. r²SCAN+rVV10 in our DFT code (PAW, 480 eV, dipole correction) relaxed up to 6 Å on each side of the interface, and the same atoms of each slab alone, for up to three pairs of endings. The values are those of the pair with the highest work of separation less what its two cuts cost in the potential.", "check_against_measurements": {"summary": "The works were compared with published values for 30 pairs. The 6 pairs of solid elements, whose values rest on estimated surface energies, were 0.27 J/m² off (root mean square), but the 24 of a metal on a carbide, nitride or boride, mostly measured as liquid drops and then raised by 28% (the median by which the solid metals' calculated surface energies exceed their liquids' measured surface tensions), were 1.3 J/m² too high on average, and their differences hardly beat predicting none (1.15 against 1.26 J/m²). The work functions of 41 faces, nearly all of elements, were 0.31 eV off, and 0.11 eV too low on average. Works between other compounds, and the distance, are unchecked. About a fifth of the library was added after this comparison: most of its magnets, ordered alloys and semimetals, every crystal of over 24 atoms, and those with Pr, Nd or a noble gas.", "properties": {"work of separation": {"bar": "missed, with an error in a change of 1.18 J/m², against a bar of 0.45 and 1.44 for predicting no change", "least_change_taken_as_resolved": "1.45 J/m²"}, "contact potential": {"bar": "missed, with an error in a change of 0.41 eV, against a bar of 0.30 and 0.82 for predicting no change", "least_change_taken_as_resolved": "0.45 eV"}}}, "warnings": ["Nothing tests whether the two crystals would react, or whether this interface could be grown. Other faces, endings or oxygen contents can give very different values."], "substrate": {"formula": "TiGa3", "space_group": "I4/mmm", "lattice_lengths_A": [3.751, 3.751, 8.709], "face": "(112)", "cells_in_the_ending": 1, "outer_planes_before_relaxing": "TiGa₃, TiGa₃ at 2.3 Å", "bare_work_function_eV": 4.15}, "film": {"formula": "Cu", "space_group": "Fm-3m", "lattice_lengths_A": [3.569, 3.569, 3.569], "face": "(110)", "cells_in_the_ending": 1, "outer_planes_before_relaxing": "Cu, Cu at 1.3 Å, Cu at 2.5 Å", "bare_work_function_eV": 4.54}, "fit": "6 cells of Cu(110) on 2 of TiGa₃(112), with [1-10] along [11-1], in 54.1 Å² and 108 atoms; the film is strained by +1.0% and −0.9% in the plane and +0.4% along its normal", "values": {"work_of_separation_J_per_m2": 3.0, "shortest_distance_across_A": 2.36, "contact_potential_eV": 0.39}, "standard_errors": {}, "definitions": {"work_of_separation_J_per_m2": "The energy to part the interface into two relaxed slabs, with the film still strained.", "shortest_distance_across_A": "The shortest distance between an atom of the substrate and one of the film.", "contact_potential_eV": "The film's work function less the substrate's, on the bare faces that join."}, "search": ["the learned potential PET-MAD, with D3's dispersion, relaxed 32 placings, and has a work of separation of 3.21 J/m² for this one", "TiGa₃ ends, before relaxing and in one cell of its face, in TiGa₃, TiGa₃ at 2.3 Å"], "other_endings": [], "bonding": "shortest distance across 2.36 Å (Cu–Ga, the film's atom first); contacts within 1.17 times their covalent radii and 0.7 Å of both atoms' shortest: Cu–Ga 38.8 per nm² at 2.36–2.90 Å, Cu–Ti 7.4 per nm² at 2.59–2.62 Å", "structure": {"cell_A": [[5.098, 0.0, 0.0], [0.0, 10.609, 0.0], [0.0, 0.0, 38.4]], "symbols": "Ti Ga Ga Ga Ti Ga Ga Ga Ti Ga Ga Ga Ti Ga Ga Ga Ti Ga Ga Ga Ti Ga Ga Ga Ti Ga Ga Ga Ti Ga Ga Ga Ti Ga Ga Ga Ti Ga Ga Ga Ti Ga Ga Ga Ti Ga Ga Ga Cu Cu Cu Cu Cu Cu Cu Cu Cu Cu Cu Cu Cu Cu Cu Cu Cu Cu Cu Cu Cu Cu Cu Cu Cu Cu Cu Cu Cu Cu Cu Cu Cu Cu Cu Cu Cu Cu Cu Cu Cu Cu Cu Cu Cu Cu Cu Cu Cu Cu Cu Cu Cu Cu Cu Cu Cu Cu Cu Cu", "substrate_atoms": 48, "positions_from_the_learned_potential_A": [[3.32, 2.65, 7.25], [3.0, 10.6, 6.96], [0.69, 1.39, 7.09], [0.69, 3.91, 7.09], [4.63, 10.61, 9.28], [4.71, 2.65, 9.41], [2.12, 3.98, 9.36], [2.12, 1.32, 9.36], [0.96, 2.65, 11.62], [0.96, 0.0, 11.62], [3.51, 1.33, 11.62], [3.51, 3.98, 11.62], [2.36, 0.0, 13.87], [2.33, 2.65, 13.92], [4.89, 3.98, 13.87], [4.89, 1.33, 13.88], [3.78, 2.66, 16.18], [3.73, 10.6, 16.13], [1.17, 1.34, 16.13], [1.17, 3.97, 16.14], [0.03, 10.57, 18.31], [0.06, 2.65, 18.83], [2.64, 3.96, 18.26], [2.63, 1.36, 18.25], [3.32, 7.95, 7.25], [3.0, 5.3, 6.96], [0.69, 6.7, 7.09], [0.69, 9.22, 7.09], [4.63, 5.3, 9.28], [4.71, 7.95, 9.41], [2.12, 9.28, 9.36], [2.12, 6.63, 9.36], [0.96, 7.96, 11.62], [0.96, 5.3, 11.62], [3.51, 6.63, 11.62], [3.51, 9.28, 11.62], [2.36, 5.31, 13.87], [2.4, 7.96, 13.85], [4.92, 9.28, 13.89], [4.92, 6.64, 13.89], [3.76, 7.96, 16.15], [3.74, 5.31, 16.13], [1.25, 6.6, 16.11], [1.25, 9.32, 16.11], [0.04, 5.36, 18.31], [0.37, 7.97, 18.17], [2.64, 9.49, 18.76], [2.64, 6.44, 18.72], [0.11, 9.72, 31.44], [3.93, 0.88, 30.3], [0.11, 9.72, 29.01], [3.93, 0.88, 27.77], [0.11, 9.72, 26.53], [3.93, 0.87, 25.28], [0.11, 9.7, 24.02], [3.93, 0.85, 22.81], [0.11, 9.72, 21.46], [3.91, 0.93, 20.36], [0.11, 6.18, 31.44], [3.93, 7.95, 30.3], [0.11, 6.18, 29.01], [3.93, 7.95, 27.77], [0.11, 6.18, 26.53], [3.93, 7.95, 25.27], [0.11, 6.2, 24.02], [3.94, 7.95, 22.72], [0.11, 6.18, 21.46], [3.99, 7.95, 20.16], [0.11, 2.64, 31.44], [3.93, 4.41, 30.3], [0.11, 2.65, 29.01], [3.93, 4.41, 27.77], [0.11, 2.65, 26.53], [3.93, 4.42, 25.28], [0.11, 2.65, 24.05], [3.93, 4.44, 22.81], [0.1, 2.65, 21.59], [3.91, 4.37, 20.36], [2.66, 9.72, 31.44], [1.38, 0.88, 30.3], [2.66, 9.72, 29.01], [1.38, 0.88, 27.77], [2.66, 9.72, 26.53], [1.38, 0.87, 25.27], [2.66, 9.69, 24.02], [1.39, 0.85, 22.79], [2.67, 9.71, 21.48], [1.38, 0.94, 20.32], [2.66, 6.18, 31.44], [1.38, 7.95, 30.3], [2.66, 6.18, 29.01], [1.38, 7.95, 27.77], [2.66, 6.18, 26.53], [1.38, 7.95, 25.28], [2.66, 6.21, 24.02], [1.38, 7.95, 22.76], [2.67, 6.19, 21.47], [1.4, 7.95, 20.29], [2.66, 2.64, 31.44], [1.38, 4.41, 30.3], [2.66, 2.65, 29.01], [1.38, 4.41, 27.77], [2.66, 2.65, 26.53], [1.38, 4.43, 25.28], [2.66, 2.65, 24.07], [1.39, 4.45, 22.79], [2.65, 2.65, 21.62], [1.38, 4.36, 20.32]], "relaxed_positions_A": [[3.32, 2.65, 7.25], [3.0, 10.6, 6.96], [0.69, 1.39, 7.09], [0.69, 3.91, 7.09], [4.63, 10.61, 9.28], [4.71, 2.65, 9.41], [2.12, 3.98, 9.36], [2.12, 1.32, 9.36], [0.96, 2.65, 11.62], [0.96, 0.0, 11.62], [3.51, 1.33, 11.62], [3.51, 3.98, 11.62], [2.35, -0.0, 13.86], [2.36, 2.65, 13.91], [4.9, 3.99, 13.87], [4.9, 1.32, 13.87], [3.79, 2.65, 16.22], [3.7, 10.6, 16.13], [1.15, 1.34, 16.12], [1.15, 3.97, 16.12], [0.02, 10.57, 18.31], [0.03, 2.65, 18.85], [2.6, 3.96, 18.28], [2.6, 1.35, 18.28], [3.32, 7.95, 7.25], [3.0, 5.3, 6.96], [0.69, 6.7, 7.09], [0.69, 9.22, 7.09], [4.63, 5.3, 9.28], [4.71, 7.95, 9.41], [2.12, 9.28, 9.36], [2.12, 6.63, 9.36], [0.96, 7.96, 11.62], [0.96, 5.3, 11.62], [3.51, 6.63, 11.62], [3.51, 9.28, 11.62], [2.35, 5.31, 13.86], [2.39, 7.96, 13.86], [4.92, 9.28, 13.9], [4.92, 6.64, 13.9], [3.75, 7.96, 16.16], [3.7, 5.31, 16.13], [1.25, 6.62, 16.14], [1.25, 9.3, 16.14], [0.02, 5.34, 18.32], [0.28, 7.96, 18.23], [2.61, 9.48, 18.78], [2.62, 6.44, 18.77], [0.1, 9.72, 31.53], [3.93, 0.88, 30.39], [0.11, 9.72, 29.09], [3.92, 0.88, 27.85], [0.1, 9.72, 26.62], [3.92, 0.87, 25.35], [0.1, 9.7, 24.08], [3.91, 0.86, 22.85], [0.09, 9.72, 21.51], [3.89, 0.91, 20.38], [0.1, 6.18, 31.53], [3.93, 7.95, 30.39], [0.11, 6.18, 29.09], [3.92, 7.95, 27.85], [0.1, 6.18, 26.62], [3.92, 7.95, 25.34], [0.1, 6.2, 24.08], [3.93, 7.95, 22.79], [0.09, 6.18, 21.51], [3.94, 7.95, 20.24], [0.1, 2.64, 31.53], [3.93, 4.41, 30.39], [0.11, 2.65, 29.09], [3.92, 4.41, 27.85], [0.1, 2.65, 26.62], [3.92, 4.42, 25.35], [0.1, 2.65, 24.09], [3.91, 4.44, 22.85], [0.07, 2.65, 21.61], [3.89, 4.38, 20.38], [2.65, 9.72, 31.53], [1.38, 0.88, 30.39], [2.65, 9.72, 29.09], [1.38, 0.88, 27.85], [2.65, 9.72, 26.62], [1.37, 0.87, 25.34], [2.65, 9.7, 24.08], [1.37, 0.86, 22.83], [2.65, 9.71, 21.52], [1.35, 0.93, 20.35], [2.65, 6.18, 31.53], [1.38, 7.95, 30.39], [2.65, 6.18, 29.09], [1.38, 7.95, 27.85], [2.65, 6.18, 26.62], [1.38, 7.95, 25.35], [2.65, 6.2, 24.08], [1.37, 7.95, 22.82], [2.65, 6.19, 21.52], [1.37, 7.95, 20.33], [2.65, 2.64, 31.53], [1.38, 4.41, 30.39], [2.65, 2.65, 29.09], [1.38, 4.41, 27.85], [2.65, 2.65, 26.62], [1.37, 4.42, 25.34], [2.65, 2.65, 24.12], [1.37, 4.44, 22.83], [2.63, 2.65, 21.64], [1.35, 4.36, 20.35]], "largest_force_eV_per_A": 0.021}, "run_times": ["structure search with the learned potential PET-MAD and D3 (108 atoms): 156 s on 16 vCPUs (AMD EPYC).", "r²SCAN+rVV10 relaxation of a slab in our DFT code, 3 runs (48 to 108 atoms): 52 to 309 s each on 16 vCPUs (AMD EPYC).", "r²SCAN+rVV10 single point of a slab in our DFT code, 3 runs (48 to 108 atoms): 38 to 306 s each on 16 vCPUs (AMD EPYC)."]}